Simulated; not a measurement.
{"formula": "LiVO2", "space_group": "R-3m", "property": "relaxed structure and ground state", "method": {"name": "r²SCAN", "program": "dft", "in_general": "The crystal is relaxed with density functional theory in a plane-wave PAW code, using r²SCAN, a meta-GGA functional, with spin. DFT starts from a learned potential's guess (PET-MAD or PET-OMat) where that lies near the starting structure, and from the starting structure too where the guess goes far. A few collinear magnetic orders are tried wherever a moment survives, and the relaxation keeps the starting symmetry unless such an order lowers it. All this is at 0 K, for perfectly ordered crystals, without zero-point energy, spin–orbit coupling, a Hubbard U or long-range dispersion forces."}, "caution": "Some of these results are doubtful; see the notes after them.", "structure": {"cell": {"a": 2.891, "c": 14.573}, "sites": [["Li", "3a", 0, 0, 0], ["V", "3b", 0, 0, 0.5], ["O", "6c", 0, 0, 0.2444]], "relaxed_in": "r²SCAN", "starting_structure": "a calculated one from the Materials Project", "before_relaxation": {"space_group": "R-3m", "cell": {"a": 2.888, "c": 14.577}, "sites": [["Li", "3a", 0, 0, 0], ["V", "3b", 0, 0, 0.5], ["O", "6c", 0, 0, 0.2451]]}}, "values": {"volume_Å3_per_atom": 8.79, "density_g_per_cm3": 4.25, "formation_energy_eV_per_atom": -2.551, "cohesive_energy_eV_per_atom": 5.53, "band_gap_eV": 0.5, "least_direct_gap_eV": 0.69, "magnetic_order": "antiferromagnetic", "net_spin_moment_μB_per_formula_unit": 0.0, "largest_atomic_spin_moment_μB": 1.41}, "notes_on_the_results": {"notes": ["Relaxed LiVO₂: space group R-3m, 4 atoms in the primitive cell, 8.79 Å³ per atom, 4.25 g/cm³", "Neighbours: Li has 6 O at 2.11 Å [LiO₆ octahedron, angles 86 to 94°]. V has 6 O at 2.02 Å [VO₆ octahedron]. O has 3 V at 2.02 Å and 3 Li at 2.11 Å. The shortest Li–Li distance is 2.89 Å, V–V 2.89 Å and Li–V 2.95 Å.", "Formation energy: −2.551 eV per atom, from bcc Li (space group Im-3m), bcc V (space group Im-3m) and O₂ molecules.", "Magnetism: undecided, since the states that were compared may fill their orbitals differently. The results here are for the one that ends lowest, which is antiferromagnetic, with no net moment. Spins are opposed in 2/3 of the V–V pairs at 2.89 Å. The spins form alternating (012) layers, 2.4 Å apart. The moments within atomic spheres, whose radii are about 0.4 of each atom's shortest bond and so grow with it, are V ±1.41 μB.", "This is the lowest state found from ten collinear starts. On the structure relaxed from parallel spins, rougher runs with fewer k-points give the states these energies in meV per V, by the share of V–V pairs that are opposed: this order (2/3 at 2.92 Å, 2/3 at 5.05 Å and 2/3 at 5.11 Å), −54; 2/3 at 2.92 Å, 2/3 at 5.05 Å and 1/3 at 5.11 Å, −53; 2/3 at 2.92 Å, 2/3 at 5.05 Å and half at 5.11 Å, −53; 2/3 at 2.92 Å, 1/3 at 5.05 Å and 2/3 at 5.11 Å, −43; parallel, 0. With each relaxed and with the full k-points, this state lies 76 meV per V below parallel spins. The list leaves out further states, from −43 up.", "This order drops a symmetry axis through the V ions, whose partly filled d level can then take a filling of its orbitals that parallel spins may have missed. So its difference from parallel spins may not be a coupling of the spins and isn't counted as one, and the order is in doubt.", "This order strains the crystal by up to 1.1% and shifts atoms by up to 0.02 Å, which is averaged out in the structure above. Before that averaging, V has 6 O (4 at 2.00 and 2 at 2.05 Å).", "Band gap (r²SCAN): 0.50 eV, indirect. The least direct gap is 0.69 eV. That is in the zone of the magnetic cell, which is twice as large as the crystal's primitive cell and folds its bands."], "on_the_method": {"caveats": ["This order drops a symmetry axis through the V ions, whose partly filled d level can then take a filling of its orbitals that parallel spins may have missed. So its difference from parallel spins may not be a coupling of the spins and isn't counted as one, and the order is in doubt."]}}, "run_times": {"this_calculation": ["r²SCAN single point, 15 runs: from 3 s (4 atoms, 400 k-points, spin-polarised, light settings) to 13 s (4 atoms, 1,600 k-points, spin-polarised) on 4 vCPUs (AMD EPYC), summing to 91 s.", "r²SCAN single point, 4 runs (spin-polarised): from 5 s (8 atoms, 560 k-points) to 27 s (16 atoms, 400 k-points, light settings) on 16 vCPUs, summing to 53 s.", "r²SCAN relaxation (4 atoms, 500 k-points, spin-polarised, 7 steps): 6 s on 4 vCPUs (AMD EPYC).", "r²SCAN relaxation (8 atoms, 250 k-points, spin-polarised, 8 steps): 9 s on 16 vCPUs (Intel Xeon).", "r²SCAN single point with band energies, 3 runs (8 atoms, 560 k-points, spin-polarised): from 5 s (bands at 8 k-points) to 17 s (bands at 56 k-points) on 16 vCPUs, summing to 31 s.", "Together these used 31 vCPU-minutes."]}}